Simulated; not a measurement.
{"formula": "Y4RhAl", "space_group": "F-43m", "property": "relaxed structure and formation energy", "method": {"name": "r²SCAN", "program": "dft", "known_error": "On alloys and other crystals with few anions or none in our tests, it missed measured formation enthalpies by 0.05 eV per atom and volumes by 1.5% on average. Its competing phases and elements may have used one too. Put on one zero, their energies agreed within 0.13 meV per atom in nine of ten, but about one magnetic run in fifty ended in another state."}, "notes": ["A learned potential took the relaxation's first steps, and DFT finished it. No distortion of lower symmetry was looked for, except any that an order of spins or orbitals brings, so the crystal may be unstable against one.", "The hull is built from a list of measured and predicted phases of these elements, in the same method. Most of those were relaxed by a learned potential and then loosely by DFT, which in a few left the potential's cell as it was.", "In our tests the cohesive energies of 22 transition metals missed by 0.4 eV per atom on average, and a compound carries its elements' errors in proportion.", "The states at the Fermi level are averaged over about 0.1 eV.", "A label such as Y1 counts that element's sites, in the structure's order.", "The formation energy is relative to hcp Y (ferromagnetic in r²SCAN, unlike the real metal; the moments lower it by about 40 meV per atom), fcc Rh and fcc Al.", "Our list of phases has no other structure of this formula, so none was compared."], "structure": {"cell": {"a": 13.52}, "sites": [["Y", "16e", 0.1015, 0.1015, 0.1015], ["Y", "24f", 0.3126, 0, 0], ["Y", "24g", 0.5574, 0.25, 0.25], ["Rh", "16e", 0.8921, 0.8921, 0.8921], ["Al", "16e", 0.3275, 0.3275, 0.3275]], "relaxed_in": "r²SCAN", "before_relaxation": {"source": "a calculated one from the Materials Cloud three-dimensional crystals database, as copied in the data set Massive Atomic Diversity", "space_group": "F-43m", "cell": {"a": 13.337}, "sites": [["Y", "16e", 0.1017, 0.1017, 0.1017], ["Y", "24f", 0.3128, 0, 0], ["Y", "24g", 0.5575, 0.25, 0.25], ["Rh", "16e", 0.8924, 0.8924, 0.8924], ["Al", "16e", 0.3276, 0.3276, 0.3276]]}}, "values": {"formation_energy_eV_per_atom": -0.532, "energy_above_hull_meV_per_atom": 0, "cohesive_energy_eV_per_atom": 4.78, "band_gap_eV": 0.0, "states_at_fermi_level_per_eV_per_atom": 0.61, "unenhanced_sommerfeld_coefficient_mJ_per_K2_per_mol_of_atoms": 1.44, "density_g_per_cm3": 5.22, "volume_Å3_per_atom": 25.74, "magnetic_order": "none", "dimensions_of_bonding": 3, "is_polar": false, "nearest_neighbours_Å": {"Y–Rh": 2.8, "Al–Al": 2.96, "Y–Al": 3.31}, "neighbours": {"Y1": "3 Rh at 2.83 Å, 3 Al at 3.34 Å and 6 Y (3 at 3.45 and 3 at 3.56 Å)", "Y2": "2 Al at 3.31 Å, 10 Y (2 at 3.45, 4 at 3.57 and 4 at 3.58 Å) and 2 Rh at 3.45 Å", "Y3": "2 Rh at 2.80 Å (152° apart), 2 Al at 3.44 Å and 10 Y (2 at 3.56, 4 at 3.57 and 4 at 3.68 Å)", "Rh": "9 Y (3 at 2.80, 3 at 2.83 and 3 at 3.45 Å)", "Al": "3 Al at 2.96 Å and 9 Y (3 at 3.31, 3 at 3.34 and 3 at 3.44 Å) [icosahedron]"}, "lowest_mixture_of_other_formulas": [{"formula": "Y14Rh3Al3", "space_group": "P4_2/nmc", "share_of_atoms": 0.815, "formation_energy_eV_per_atom": -0.479, "structure_is_by_analogy": true}, {"formula": "Y5Rh3Al2", "space_group": "I2_13", "share_of_atoms": 0.148, "formation_energy_eV_per_atom": -0.792, "structure_is_by_analogy": true}, {"formula": "Y3Al2", "space_group": "I4/mcm", "share_of_atoms": 0.037, "formation_energy_eV_per_atom": -0.4, "structure_is_by_analogy": true}], "energy_above_that_mixture_meV_per_atom": -9}, "notes_on_the_results": {"notes": ["The relaxed crystal is itself among the listed phases, one from Alexandria.", "No lower state came from starting with parallel or opposed spins."]}, "run_times": {"relaxation_and_ground_state": ["The learned potential PET-MAD, first guess at the structure, which DFT may not use (24 atoms): 14 s on 4 vCPUs (AMD EPYC).", "r²SCAN single point, 2 runs (24 atoms): 18 s (4×4×4 k-mesh, light settings) and 97 s (16 k-points, spin-polarised) on 4 vCPUs (AMD EPYC).", "r²SCAN single point, 9 runs: from 16 s (24 atoms, 6×6×6 k-mesh) to 71 s (48 atoms, 32 k-points, spin-polarised, light settings) on 16 vCPUs (AMD EPYC), summing to 5.7 min.", "r²SCAN relaxation, 2 runs (24 atoms, 4 steps): 11 s (3×3×3 k-mesh) and 14 s (4×4×4 k-mesh) on 16 vCPUs (AMD EPYC).", "r²SCAN single point with band energies (24 atoms, 4×4×4 k-mesh, bands at 32 k-points): 25 s on 16 vCPUs (AMD EPYC).", "Together these used 1.9 vCPU-hours."]}}